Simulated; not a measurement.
{"what": "The least recoil energy that knocks Hf off a surface, as in sputtering and in the ion step of plasma atomic layer etching", "surface": "amorphous HfO₂ with 6.7 OH per nm², then modified (OH replaced by Br: 8 in the cell, or 6.7 per nm²)", "kick": "It's given to the Hf atom, along the outward normal.", "series": "Other records change the material, its ending, the modifier, its coverage, the kicked atoms or the angle.", "method": "Born–Oppenheimer molecular dynamics in plane-wave PAW DFT, with r²SCAN in VASP, a cutoff of 400 eV and no dipole correction. It has Γ alone, Gaussian smearing of 0.08 eV, whose free energy it follows, and the PAW files Br, H, Hf_pv and O.", "search": "The kicked atoms are given one common velocity, and the rest start still, at 0 K. Velocity Verlet moves them on VASP's forces, with no thermostat and a time step that keeps each move under about 0.1 Å. As bonds stretch, the electrons are solved again from spin-polarised starts, and a lower state is taken. A trial near the threshold then goes back to about where that state became the lower. The energy that it still gains is added to the outward motion of the kicked atoms and their ligands. A trial ends once the leading atom has turned back, or has come clear, with whatever it carries, by 2.5 Å more than the covalent radii's sum and at least 4 Å, or by 0.8 Å less once it's over the whole slab and pulled by under 0.2 eV/Å. One that does neither in 1.6 ps or 700 steps, or that nears the slab's next image, counts as not leaving. One that is clear counts as leaving if it has energy to spare. That is its kinetic energy along the normal, less the binding that remains and the numerical drift of the total energy, of which a hot molecule, or one with atoms that weren't kicked, is charged only its rise's share. The binding comes from the slab and the fragment calculated apart, each neutral and as it stands. Kicks are tried until one that takes it off and one that doesn't lie within 6%. That assumes that a stronger kick never does less, which can fail where the atom runs into others or can take them with it.", "limits": "This is one site and one direction, and counts only the first flight. What leaves is taken to be neutral, and the electrons stay in their lowest state that was found. Their total spin is free to change, which a real flight may be too quick for, and would then cost more. There are no vibrations, which would spread the threshold, and no spin–orbit coupling, which would lower it for a heavy open-shell atom. It isn't the ion energy at which sputtering begins, since an ion passes on only part of its energy, and that has to be turned outwards.", "check_against_measurements": "Three thresholds in r²SCAN were checked against electron-beam damage. A threshold's largest part is the energy to free an atom, which was checked by 24 elements' cohesive energies, without zero-point or spin–orbit terms. In r²SCAN those are a mean of 0.36 eV (6%) off, and the differences between elements 0.51 eV (25%), of which 94% have the right sign. The three thresholds meet the marks that were set beforehand, and those differences miss theirs, of 20%. Neither check has a surface of this sort, so it's unchecked.", "slab": "Hf₂₈Br₈H₆O₅₅, over 119 Å². The slab was cut from a glass that the learned potential PET-MAD-S 1.6 quenched from the melt, and that r²SCAN+rVV10 relaxed to zero stress. Its lower part is held, and carries three split water molecules. That potential placed the water, and annealed the slab, and r²SCAN+rVV10 then chose among several forms. Of the surface before its modification: This is one patch of 1.2 nm² of one glass, whose sites differ from each other and from other patches'. The modified layer is the lowest, in r²SCAN+rVV10 in our DFT code, of those that learned potentials proposed after 9,714 trial structures. A plasma leaves a layer that is less ordered, and often thicker. Its lattice is r²SCAN+rVV10's, from our DFT code. Its free atoms were relaxed in r²SCAN in VASP, to a largest force of 0.03 eV/Å.", "threshold_in_r²SCAN": {"no_threshold": "The search was stopped unfinished, for want of computing time. A kick of 40.36 eV took the Hf off, as HfBrO. One of 32.29 eV didn't."}, "the_kicked_atoms": {"about": "In r²SCAN, before the kick. Bonds are judged by distance, up to 1.25 times the covalent radii's sum, but none is counted between a compound's cations, and only one for an H on a non-metal. Bader's charges scatter by about 0.1 e between like atoms.", "kicked_mass_Da": 178.5, "depth_of_the_Hf_under_the_highest_atom_Å": 3.97, "bonds_to_the_rest_Å": {"Hf–O": [1.95, 2.0, 2.0, 2.32], "Hf–Br": [2.69, 2.86]}, "in_the_way": "Going straight, a kicked Hf would pass 2.05 Å from Br 89. They're 2.69 Å apart at rest, and their covalent radii sum to 2.95. So it probably has to squeeze past, and the threshold may not be a measure of its bonds alone.", "Bader_charges_e": {"the_kicked_Hf": 2.51, "mean_of_the_atoms_that_hold_it": {"Br": -0.63, "O": -1.27}}, "the_slab's_gap_on_these_k_points_eV": 3.97}, "frozen_removal_energy": {"about": "The energy to take the kicked atoms far away with every atom frozen, theirs and the slab's, as single points on the r²SCAN structure. The slab and the free atoms are each neutral, and each the lowest that a few starting spins led to. The other methods start from r²SCAN's electronic states, and only rVV10 has long-range dispersion. Nothing relaxes, so it's more than a desorption energy.", "eV": {"r²SCAN": 22.85, "r²SCAN+rVV10": 23.17, "PBEsol": 22.62, "RPBE": 20.45, "HSE06": 22.97}, "the_methods": "agree that it costs energy", "spread_eV": 2.72, "spread_%_of_r²SCAN's": 11.9, "moments_in_r²SCAN_μB": {"free Hf": 2, "the slab that is left": 4.0}}, "trials_in_r²SCAN": [{"kick_eV": 32.29, "outcome": "the Hf turned back", "others_that_flew_clear_and_were_taken_out": ["Br₂, with 2.63 eV along the normal"], "after_fs": 565, "steps_calculated": 208, "highest_rise_Å": 7.61, "gained_by_changes_of_spin_state_eV": 0.01, "drift_of_the_total_energy_%_of_the_kick": 2.7}, {"kick_eV": 40.36, "outcome": "HfBrO leaves", "after_fs": 218, "steps_calculated": 138, "highest_rise_Å": 8.38, "kinetic_energy_along_the_normal_eV": 11.2, "binding_that_remains_eV": 0.28, "spare_eV": 10.63, "gained_by_changes_of_spin_state_eV": 0.02, "drift_of_the_total_energy_%_of_the_kick": 1.0}], "the_slowest_flight_that_left": {"about": "In r²SCAN, after the kick of 40.36 eV. The rise, the kinetic energy and the pull are along the normal, for the centre of mass of the kicked atoms with any ligands that hung on them, less any that have broken away. Their moment is that within the PAW spheres, which hold only part of it.", "columns": ["fs", "rise_Å", "kinetic_energy_eV", "the_cell's_potential_energy_eV", "pull_back_eV_per_Å", "moment_μB"], "rows": [[8.19, 0.53, 37.77, 2.51, 8.24, 0.0], [16.89, 1.07, 32.51, 7.07, 10.46, 0.0], [24.68, 1.52, 28.39, 9.71, 7.36, 0.0], [34.6, 2.05, 25.68, 10.21, 3.69, 0.0], [44.92, 2.58, 23.54, 10.97, 4.66, 0.0], [53.86, 3.02, 21.25, 12.68, 5.61, 0.0], [65.21, 3.55, 18.41, 15.26, 5.55, 0.0], [77.6, 4.08, 14.73, 17.92, 8.24, 0.0], [90.31, 4.55, 11.26, 18.25, 6.14, 0.3], [104.74, 5.04, 10.72, 18.62, -3.09, 0.26], [119.05, 5.52, 9.86, 19.88, 5.01, 0.42], [135.65, 6.03, 8.34, 20.82, -1.58, 0.36], [152.47, 6.55, 8.31, 21.39, 2.51, 0.43], [169.32, 7.03, 7.47, 23.06, 0.72, 0.4], [186.65, 7.52, 7.13, 23.09, -0.63, 0.47], [204.61, 8.03, 7.41, 23.09, 2.48, 0.42]], "hardest_pull_eV_per_Å": 10.54, "at_a_rise_of_Å": 0.98, "as_HfBrO_comes_clear": {"angle_from_the_normal_deg": 14, "kinetic_energy_of_its_sideways_motion_eV": 0.72, "kinetic_energy_of_its_rotation_and_vibration_eV": 2.24, "kinetic_energy_of_the_slab_eV": 4.41, "largest_move_of_an_atom_of_the_slab_Å": 3.53}}, "tests_of_the_method": {"The frozen removal energy in r²SCAN on a shifted 2×2 mesh": {"eV": 22.86, "difference_eV": 0.0, "difference_%": 0.0}}, "structure": {"about": "In Å, with atoms counted from 0.", "cell": [[11.045, 0.0, 0.0], [-0.301, 10.819, 0.0], [0.0, 0.0, 27.9]], "symbols": ["O", "O", "O", "Hf", "Hf", "O", "O", "O", "Hf", "O", "Hf", "Hf", "O", "O", "O", "O", "O", "Hf", "O", "Hf", "Hf", "O", "O", "O", "O", "O", "O", "Hf", "O", "O", "Hf", "O", "Hf", "Hf", "O", "Hf", "O", "O", "O", "Hf", "O", "H", "H", "O", "H", "H", "O", "H", "H", "O", "Hf", "O", "O", "O", "O", "O", "Hf", "Hf", "O", "O", "Hf", "O", "O", "Hf", "O", "O", "O", "O", "Hf", "O", "Hf", "O", "Hf", "O", "O", "O", "O", "Hf", "Hf", "Hf", "Hf", "O", "O", "O", "Hf", "O", "O", "Hf", "O", "Br", "Br", "Br", "Br", "Br", "Br", "Br", "Br"], "positions": [[4.261, 1.958, 4.916], [9.528, 8.735, 4.066], [10.165, 4.413, 4.75], [1.026, 4.792, 4.981], [-0.088, 9.996, 4.558], [4.146, 7.474, 2.655], [6.901, 8.256, 4.61], [1.971, 3.436, 3.627], [3.057, 7.979, 4.209], [5.046, 4.194, 6.951], [2.333, 1.742, 4.914], [5.618, 2.347, 6.356], [9.872, 0.572, 5.287], [7.57, 2.533, 5.751], [1.544, 9.102, 3.87], [0.983, 5.385, 6.872], [2.018, 6.307, 4.3], [8.725, 8.243, 5.782], [9.403, 6.454, 6.39], [8.717, 4.309, 6.109], [5.617, 9.168, 6.042], [10.53, 9.066, 6.431], [4.279, 2.08, 8.061], [5.564, 0.263, 6.567], [1.72, 0.124, 5.932], [3.958, 7.954, 6.117], [6.887, 7.56, 6.973], [8.797, 1.012, 6.78], [7.66, 9.826, 6.836], [9.74, 2.813, 7.216], [-0.152, 6.857, 7.828], [7.726, 4.499, 7.956], [0.732, 10.249, 7.7], [0.517, 3.438, 7.92], [1.548, 3.061, 6.13], [6.206, 5.764, 7.69], [1.466, 8.172, 7.661], [6.846, 1.814, 8.203], [5.192, 9.052, 8.168], [3.387, 7.977, 8.179], [6.962, 5.309, 5.578], [6.879, 6.044, 4.958], [6.892, 8.544, 3.691], [1.034, 0.885, 3.479], [0.503, 1.544, 3.021], [2.618, 3.776, 3.006], [4.565, 9.685, 4.312], [4.377, 10.627, 4.22], [3.936, 6.808, 2.0], [4.167, 6.146, 8.344], [4.039, 3.935, 8.79], [9.374, 8.112, 8.782], [9.931, 0.186, 8.248], [10.362, 5.111, 8.719], [5.785, 4.319, 9.573], [2.788, 10.221, 8.51], [5.212, 0.324, 8.603], [7.341, 8.675, 8.766], [0.974, 1.464, 8.311], [3.781, 2.857, 10.735], [7.412, 3.217, 9.602], [-0.029, 3.126, 10.043], [0.418, 7.023, 10.015], [1.784, 9.684, 13.827], [6.758, 6.856, 9.437], [0.395, 9.885, 9.703], [4.43, 0.222, 10.482], [6.671, 10.437, 9.588], [10.707, 1.068, 9.939], [8.294, 4.766, 10.749], [10.348, 5.092, 10.723], [8.783, 1.777, 10.257], [2.247, 10.175, 10.61], [2.093, 4.003, 9.185], [6.445, 1.94, 11.152], [7.908, 8.626, 10.881], [2.939, 8.216, 10.205], [10.064, 8.599, 10.685], [7.541, 6.593, 11.313], [7.86, 0.272, 11.192], [4.656, 1.516, 11.927], [1.507, 1.17, 10.992], [9.513, 10.519, 11.271], [1.234, 5.124, 11.525], [1.817, 3.178, 11.129], [9.531, 6.81, 11.589], [1.034, 8.828, 11.973], [1.938, 7.003, 11.448], [2.93, 10.628, 12.583], [3.073, 2.826, 13.662], [-0.625, 3.322, 12.912], [4.322, 5.958, 11.744], [7.031, 6.637, 13.77], [-0.365, 10.716, 14.465], [3.132, 10.047, 15.896], [6.484, -0.082, 13.432], [2.006, 7.071, 14.192]], "held_atoms": [0, 1, 2, 3, 4, 5, 6, 7, 8, 9, 10, 11, 12, 13, 14, 15, 16, 17, 18, 19, 20, 21, 22, 23, 24, 25, 26, 27, 28, 29, 30, 31, 32, 33, 34, 35, 36, 37, 38, 39, 40, 41, 42, 43, 44, 45, 46, 47, 48], "kicked_atoms": [80], "direction_of_the_kick": [0, 0, 1], "moves_of_over_0.2_Å_by_the_end_of_the_trial_at_40.36_eV": {"O 53": [0.2, 0.1, 0.19], "Hf 56": [0.21, 0.11, 0.1], "O 59": [0.0, 0.62, -0.02], "O 61": [-0.11, 0.02, 0.2], "O 62": [0.06, 0.27, 0.21], "Hf 63": [0.27, 0.18, 0.28], "O 66": [0.16, -0.13, -0.02], "Hf 72": [0.18, 0.2, -0.23], "O 75": [-0.06, -0.21, -0.01], "Hf 77": [-0.18, -0.02, -0.17], "Hf 79": [-0.09, 0.32, 0.06], "Hf 80": [0.03, -1.3, 8.38], "O 81": [0.1, 0.16, 0.19], "O 83": [0.18, 0.16, -0.06], "Hf 84": [0.14, 0.14, -0.13], "O 86": [1.09, 0.41, 0.35], "Hf 87": [0.12, 0.21, 0.0], "O 88": [1.49, 1.33, 9.23], "Br 89": [-1.5, 1.8, 2.64], "Br 90": [0.03, 0.15, 0.18], "Br 91": [0.11, 0.32, 0.34], "Br 92": [0.21, -0.1, 0.06], "Br 93": [0.23, -0.17, 0.21], "Br 94": [-0.33, -1.61, 3.47], "Br 95": [0.39, -0.47, 2.33], "Br 96": [-0.31, 0.43, 0.6]}}, "run_times": ["r²SCAN relaxation in VASP (97 atoms): 1,118 s on 16 vCPUs (AMD EPYC).", "single point in VASP (r²SCAN), 5 runs (94 to 97 atoms): 188 to 2,833 s each on 16 vCPUs (AMD EPYC, Intel Xeon).", "single points of a free atom or molecule in VASP, in several spin states (r²SCAN), 2 runs (1 to 3 atoms): 195 to 712 s each on 16 vCPUs (Intel Xeon).", "a leg of a r²SCAN trajectory in VASP, 23 runs (97 atoms): 1,601 to 8,130 s each on 16 vCPUs (AMD EPYC, Intel Xeon).", "single points in VASP (r²SCAN, r²SCAN+rVV10, PBEsol, RPBE), 2 runs (96 to 97 atoms): 410 to 1,985 s each on 16 vCPUs (AMD EPYC).", "single points of a free atom or molecule in VASP, in several spin states (r²SCAN, r²SCAN+rVV10, PBEsol, RPBE) (1 atoms): 642 s on 16 vCPUs (AMD EPYC).", "r²SCAN single point in VASP, with Bader's charges by critic2 (97 atoms): 179 s on 16 vCPUs (Intel Xeon).", "single points in VASP (r²SCAN, HSE06), 2 runs (96 to 97 atoms): 1,026 to 5,003 s each on 16 vCPUs (AMD EPYC).", "single points of a free atom or molecule in VASP, in several spin states (r²SCAN, HSE06) (1 atoms): 798 s on 16 vCPUs (Intel Xeon)."]}